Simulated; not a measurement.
{"material": "amorphous SiO₂/largely crystalline HfO₂ with an oxide layer of 50% Ba and 50% Pa", "family": "dipole layers between amorphous silica and largely crystalline hafnia", "design": {"dopant": "Ba", "codopant": "Pa", "share": 50}, "added_cations_1e14_per_cm2": {"Ba": 3.63, "Pa": 3.63}, "method": "Learned potentials made this structure. NEP89 quenched the two films, and PET-MAD relaxed them, and then, with every mass set to 25 u, melted the middle of the stack at 5000 K, held it at 3200 K for 4.5 ps, cooled it to 1400 K in 9 ps and then to 100 K, and relaxed it. r²SCAN at 500 eV (PAW, Γ point, dipole correction) then relaxed it for up to 12 steps, towards 0.12 eV/Å. Atoms tagged 0 stayed where the potentials put them, and those tagged 2 moved as one body. The undoped stacks' and crystalline oxides' values were calculated beforehand in the DFT code, with the same PAW files. A threshold shift is the vacuum step of a blank, which is the same stack with a layer of HfO₂, less this stack's.", "check_against_measurements": "This method missed its check: for six elements, differences between mean shifts were 0.32 V off, where 0.25 was allowed and predicting no change gives 0.44. That supports a large change's direction, and not its size. The other quantities are unchecked. No measured shift was compared for Ba. No measured shift was compared for Pa.", "limits": "There is no silicon channel, gate metal or fixed charge, and the layer was put at the interface by hand. The potentials have no explicit long-range electrostatics. PET-MAD's energies favour large dipoles more than r²SCAN's do, so it probably exaggerates differences between layers. The slab's free faces can set its gap. The melt's height is fixed by an assumed volume for each oxide, which the added thickness mostly repeats.", "note": "This is one small glass. Its step scatters from glass to glass by 0.6 to 1.2 V, depending on the layer, so only the mean of many is a prediction. A state's shares are as the DFT code divides it among the atoms, and another division would give other shares.", "zero_of_the_shifts": "The blank only adds HfO₂ to HfO₂, which should shift nothing, yet its vacuum step lies 0.26 ± 0.05 V from that of the stack with no layer, for an unknown cause. So the zero of these shifts is unsure by about that much, and those from the blank were mostly more negative than the measured ones.", "threshold_shift_of_all_cells_V": {"mean": -0.665, "standard_error": 0.073, "cells": 128, "mean_from_the_stack_with_no_layer": -0.401}, "r2SCAN": {"vacuum_step_hafnia_less_silica_eV": -0.82, "slab_gap_eV": 2.835, "highest_filled_state_shares": {"O": 0.8, "Si": 0.0, "Hf": 0.02, "Pa": 0.18, "Ba": 0.01}, "lowest_empty_state_shares": {"O": 0.11, "Si": 0.0, "Hf": 0.01, "Pa": 0.88, "Ba": 0.0}, "threshold_shift_V": -0.681, "largest_force_left_eV_per_angstrom": 0.065, "dopants": {"Ba": {"effective_coordination_number": 5.33, "oxygen_bond_angstrom": 2.737, "share_of_its_oxygens_on_Si": 0.58, "share_of_its_oxygens_on_Hf": 0.37}, "Pa": {"effective_coordination_number": 5.21, "oxygen_bond_angstrom": 2.168, "share_of_its_oxygens_on_Si": 0.33, "share_of_its_oxygens_on_Hf": 0.57}}, "Si_O_Si_bridges": 39, "oxygens_on_one_Si": 17, "O_O_bonds": 0}, "structure_from_the_learned_potentials": {"cell_angstrom": [10.5, 10.5, 30.0], "elements": "O Si O O O O Si O O O Si O O O Si O O Si O Si O Si O O O Si O Si Si O Si Si O O O O Si O O O O O Si O O O O O Si Si Si Si O O O O O O O O Si O O Si Si Si O O Si O Si O O Hf O Hf Hf Hf Hf O Hf O Hf Hf O O Hf O Hf O Hf O Hf O O Hf O O O Hf O Hf O O O O O O O O O O Hf O O O O O O O O O O O Hf Hf Hf O Hf O O Hf O O O O Hf O Hf O Hf O O O Pa O O O O Ba O Ba O O Pa Pa O O Ba O O Pa O Ba O O", "tags": "0101000010011010010001010111010000100011110111101101010110111110100100111122112212211212121122221111122122211221212221111222122111121211122221211111111111111111111111", "positions_angstrom": [[2.121, 7.28, 5.329], [6.946, 9.02, 9.828], [10.264, 1.556, 8.064], [4.91, 0.257, 16.874], [2.691, 8.242, 7.818], [8.355, 8.876, 6.883], [4.831, 10.38, 6.212], [0.05, 10.174, 6.103], [2.996, 6.613, 19.22], [6.27, 8.581, 8.451], [0.687, 0.964, 6.84], [3.905, 8.338, 11.088], [1.443, 2.576, 10.007], [10.127, 7.461, 5.7], [8.495, 4.816, 13.379], [0.096, 8.623, 8.116], [5.405, 4.219, 6.478], [5.938, 4.909, 10.044], [1.073, 3.748, 7.668], [0.381, 2.865, 8.823], [3.674, 9.359, 5.634], [8.51, 3.461, 10.524], [3.021, 3.514, 5.805], [6.212, 8.217, 12.463], [0.8, 4.905, 5.345], [4.266, 1.757, 16.477], [3.345, 4.003, 13.178], [4.271, 6.184, 20.119], [0.868, 6.426, 5.912], [7.085, 3.794, 9.796], [1.425, 3.586, 6.093], [3.498, 0.993, 8.435], [4.831, 1.484, 5.738], [4.603, 10.494, 7.805], [8.354, 8.638, 10.272], [6.742, 6.724, 6.721], [9.913, 8.779, 6.653], [4.023, 2.496, 8.037], [3.112, 0.66, 9.972], [2.448, 1.465, 12.357], [7.708, 6.285, 13.255], [6.531, 6.196, 10.86], [6.857, 8.356, 6.965], [2.87, 5.981, 11.504], [1.496, 7.526, 10.027], [9.67, 3.737, 9.448], [5.053, 5.912, 13.029], [1.055, 6.288, 7.531], [2.482, 7.555, 11.361], [3.97, 5.026, 12.165], [1.317, 7.613, 8.421], [6.369, 6.625, 12.432], [0.813, 2.128, 5.69], [4.663, 7.917, 16.11], [2.126, 0.716, 7.582], [4.64, 10.183, 13.023], [8.904, 0.104, 12.853], [6.137, 9.443, 5.969], [8.578, 1.922, 11.046], [8.617, 4.421, 11.803], [5.031, 9.214, 11.86], [5.704, 6.504, 19.412], [1.763, 8.173, 12.633], [5.452, 5.758, 7.092], [9.736, 1.177, 12.028], [3.242, 7.932, 6.3], [4.287, 6.706, 6.485], [5.933, 9.945, 10.654], [4.372, 2.923, 6.494], [5.309, 5.519, 8.698], [1.866, 1.256, 10.886], [7.62, 3.806, 14.258], [2.16, 4.183, 18.782], [7.827, 5.85, 19.018], [2.531, 3.439, 22.65], [4.282, 4.854, 23.136], [5.994, 8.902, 17.098], [9.547, 3.198, 20.495], [4.281, 10.101, 23.15], [6.036, 5.966, 22.856], [6.134, 8.298, 20.681], [9.53, 3.436, 22.654], [0.781, 4.851, 23.136], [2.508, 8.643, 20.551], [3.613, 1.68, 15.001], [2.531, 0.714, 22.854], [9.706, 8.374, 20.618], [4.28, 8.727, 24.621], [10.344, 5.272, 15.93], [7.777, 3.478, 24.609], [4.265, 0.494, 19.149], [9.654, 7.064, 18.892], [9.532, 2.185, 24.238], [2.53, 8.687, 22.666], [4.278, 3.482, 24.607], [0.782, 10.099, 23.15], [9.409, 9.631, 19.114], [7.863, 7.272, 20.614], [6.717, 4.121, 18.689], [0.904, 5.781, 19.178], [1.656, 4.344, 15.398], [7.783, 4.851, 23.14], [0.781, 6.285, 24.667], [7.76, 9.988, 17.164], [4.282, 1.042, 24.666], [6.028, 3.441, 22.652], [6.029, 8.689, 22.666], [0.804, 4.525, 21.041], [6.113, 1.554, 18.972], [0.782, 1.041, 24.668], [0.784, 3.48, 24.607], [7.651, 9.818, 21.002], [2.532, 7.432, 24.245], [4.273, 4.716, 20.84], [7.787, 6.285, 24.67], [9.531, 0.708, 22.858], [6.033, 0.714, 22.856], [7.748, 4.57, 20.961], [5.252, 3.044, 16.521], [0.759, 2.099, 19.956], [0.81, 9.725, 21.082], [9.533, 5.964, 22.852], [9.529, 8.685, 22.665], [4.281, 6.286, 24.665], [6.189, 3.128, 20.375], [7.78, 10.099, 23.152], [6.032, 2.189, 24.237], [7.884, 1.997, 20.703], [2.38, 3.198, 20.451], [4.13, 2.169, 20.362], [0.933, 7.265, 20.599], [2.532, 2.19, 24.236], [4.27, 9.947, 21.014], [2.53, 5.966, 22.851], [10.031, 3.27, 16.487], [1.02, 6.264, 17.217], [7.779, 0.436, 19.24], [7.782, 1.04, 24.671], [9.533, 7.432, 24.245], [0.782, 8.727, 24.621], [6.033, 7.434, 24.247], [0.511, 10.022, 17.062], [7.777, 8.726, 24.623], [4.264, 7.404, 21.191], [1.809, 2.757, 14.002], [4.805, 4.244, 10.992], [0.429, 0.467, 11.089], [1.022, 1.331, 15.428], [2.767, 9.697, 18.913], [3.696, 5.474, 16.678], [3.093, 1.738, 17.684], [2.901, 9.512, 14.818], [7.359, 7.468, 17.643], [5.832, 9.45, 19.03], [9.42, 8.53, 17.169], [0.592, 1.579, 17.44], [10.428, 2.369, 12.882], [8.377, 5.192, 16.83], [6.598, 1.438, 13.312], [9.952, 5.165, 13.95], [9.052, 1.82, 18.413], [7.658, 3.202, 16.594], [7.562, 1.539, 15.703], [9.676, 8.206, 12.504], [9.73, 7.426, 15.516], [9.615, 4.591, 19.091]]}, "structure_after_r2SCAN": {"cell_angstrom": [10.5, 10.5, 30.0], "elements": "O Si O O O O Si O O O Si O O O Si O O Si O Si O Si O O O Si O Si Si O Si Si O O O O Si O O O O O Si O O O O O Si Si Si Si O O O O O O O O Si O O Si Si Si O O Si O Si O O Hf O Hf Hf Hf Hf O Hf O Hf Hf O O Hf O Hf O Hf O Hf O O Hf O O O Hf O Hf O O O O O O O O O O Hf O O O O O O O O O O O Hf Hf Hf O Hf O O Hf O O O O Hf O Hf O Hf O O O Pa O O O O Ba O Ba O O Pa Pa O O Ba O O Pa O Ba O O", "tags": "0101000010011010010001010111010000100011110111101101010110111110100100111122112212211212121122221111122122211221212221111222122111121211122221211111111111111111111111", "positions_angstrom": [[2.121, 7.28, 5.329], [6.933, 8.973, 9.848], [10.264, 1.556, 8.064], [4.763, 0.136, 16.77], [2.691, 8.242, 7.818], [8.355, 8.876, 6.883], [4.831, 10.38, 6.212], [0.05, 10.174, 6.103], [2.842, 6.494, 19.135], [6.27, 8.581, 8.451], [0.687, 0.964, 6.84], [3.87, 8.247, 11.11], [1.435, 2.547, 10.003], [10.127, 7.461, 5.7], [8.404, 4.667, 13.342], [0.096, 8.623, 8.116], [5.405, 4.219, 6.478], [5.912, 4.832, 10.018], [1.073, 3.748, 7.668], [0.381, 2.865, 8.823], [3.674, 9.359, 5.634], [8.448, 3.344, 10.448], [3.021, 3.514, 5.805], [6.163, 8.099, 12.498], [0.8, 4.905, 5.345], [4.133, 1.648, 16.4], [3.248, 3.907, 13.12], [4.131, 6.058, 20.015], [0.868, 6.426, 5.912], [7.038, 3.707, 9.701], [1.425, 3.586, 6.093], [3.498, 0.993, 8.435], [4.831, 1.484, 5.738], [4.603, 10.494, 7.805], [8.342, 8.57, 10.265], [6.742, 6.724, 6.721], [9.913, 8.779, 6.653], [4.023, 2.496, 8.037], [3.11, 0.633, 9.96], [2.393, 1.393, 12.327], [7.652, 6.152, 13.251], [6.508, 6.095, 10.863], [6.857, 8.356, 6.965], [2.825, 5.89, 11.45], [1.477, 7.497, 10.02], [9.658, 3.723, 9.454], [4.998, 5.781, 12.999], [1.055, 6.288, 7.531], [2.444, 7.472, 11.36], [3.911, 4.92, 12.118], [1.317, 7.613, 8.421], [6.317, 6.509, 12.429], [0.813, 2.128, 5.69], [4.513, 7.794, 16.006], [2.126, 0.716, 7.582], [4.592, 10.078, 13.052], [8.854, -0.008, 12.743], [6.137, 9.443, 5.969], [8.547, 1.78, 10.879], [8.445, 4.227, 11.785], [4.994, 9.106, 11.897], [5.554, 6.372, 19.29], [1.71, 8.046, 12.645], [5.452, 5.758, 7.092], [9.681, 1.049, 11.898], [3.242, 7.932, 6.3], [4.287, 6.706, 6.485], [5.904, 9.85, 10.703], [4.372, 2.923, 6.494], [5.309, 5.519, 8.698], [1.832, 1.194, 10.846], [7.531, 3.694, 14.263], [2.026, 4.065, 18.665], [7.689, 5.733, 18.888], [2.398, 3.307, 22.535], [4.149, 4.721, 23.02], [5.865, 8.776, 16.96], [9.41, 3.094, 20.408], [4.148, 9.968, 23.034], [5.903, 5.833, 22.74], [5.992, 8.17, 20.568], [9.397, 3.303, 22.539], [0.648, 4.718, 23.02], [2.368, 8.494, 20.442], [3.514, 1.626, 14.909], [2.398, 0.581, 22.738], [9.55, 8.254, 20.503], [4.147, 8.594, 24.506], [10.214, 5.13, 15.847], [7.644, 3.346, 24.493], [4.126, 0.343, 19.043], [9.51, 6.944, 18.793], [9.399, 2.052, 24.122], [2.398, 8.555, 22.55], [4.145, 3.349, 24.491], [0.649, 9.967, 23.034], [9.242, 9.479, 18.973], [7.712, 7.137, 20.508], [6.602, 3.978, 18.584], [0.756, 5.656, 19.094], [1.554, 4.211, 15.352], [7.65, 4.719, 23.024], [0.648, 6.153, 24.551], [7.657, 9.78, 16.937], [4.149, 0.91, 24.551], [5.895, 3.309, 22.536], [5.896, 8.556, 22.551], [0.68, 4.397, 20.927], [5.975, 1.412, 18.869], [0.649, 0.909, 24.552], [0.651, 3.347, 24.491], [7.519, 9.683, 20.882], [2.399, 7.3, 24.13], [4.126, 4.583, 20.719], [7.654, 6.153, 24.554], [9.398, 0.576, 22.743], [5.9, 0.581, 22.74], [7.62, 4.412, 20.852], [5.103, 2.944, 16.502], [0.61, 1.988, 19.808], [0.672, 9.592, 20.954], [9.4, 5.831, 22.736], [9.396, 8.552, 22.549], [4.148, 6.154, 24.55], [6.064, 2.974, 20.262], [7.647, 9.966, 23.036], [5.899, 2.057, 24.121], [7.783, 1.845, 20.546], [2.25, 3.073, 20.328], [3.983, 2.027, 20.246], [0.778, 7.133, 20.511], [2.399, 2.057, 24.12], [4.15, 9.804, 20.889], [2.397, 5.833, 22.735], [9.896, 3.104, 16.355], [0.843, 6.16, 17.132], [7.646, 0.29, 19.108], [7.649, 0.908, 24.556], [9.4, 7.299, 24.13], [0.649, 8.594, 24.506], [5.9, 7.302, 24.132], [0.253, 9.949, 16.905], [7.644, 8.593, 24.507], [4.135, 7.263, 21.099], [1.699, 2.668, 13.929], [4.764, 4.155, 10.943], [0.41, 0.368, 10.978], [1.013, 1.241, 15.37], [2.642, 9.532, 18.79], [3.564, 5.354, 16.593], [2.939, 1.598, 17.586], [2.756, 9.444, 14.799], [7.227, 7.334, 17.526], [5.721, 9.322, 18.898], [9.28, 8.344, 17.048], [0.45, 1.484, 17.34], [10.363, 2.24, 12.76], [8.281, 5.063, 16.757], [6.499, 1.379, 13.211], [9.891, 4.981, 13.854], [8.873, 1.657, 18.19], [7.488, 3.054, 16.56], [7.284, 1.431, 15.613], [9.621, 8.074, 12.525], [9.639, 7.287, 15.359], [9.49, 4.462, 18.993]]}, "run_times": ["melt and quench of 2 cells with the learned potential PET-MAD, 64 runs (166 atoms): 2,533 to 7,048 s each on 4 vCPUs (AMD EPYC, Intel Xeon).", "r²SCAN relaxation, 128 runs (166 atoms): 292 to 1,799 s each on 16 vCPUs (AMD EPYC, Intel Xeon).", "HSE06 single point, 4 runs (166 atoms): 450 to 884 s each on 16 vCPUs (AMD EPYC, Intel Xeon)."]}